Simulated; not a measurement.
{"formula": "Rh4Si3As", "space_group": "Pm", "property": "relaxed structure and formation energy", "method": {"name": "r²SCAN", "program": "dft", "known_error": "On alloys and other crystals with few anions or none in our tests, it missed measured formation enthalpies by 0.05 eV per atom and volumes by 1.5% on average. Its competing phases and elements may have used any of our builds. Put on one zero, their energies agreed within 0.13 meV per atom in nine of ten, but about one magnetic run in fifty ended in another state."}, "notes": ["A learned potential took the relaxation's first steps, and DFT finished it. No distortion of lower symmetry was looked for, except any that an order of spins or orbitals brings, so the crystal may be unstable against one.", "The hull is built from a list of measured and predicted phases of these elements, in the same method. Most of those were relaxed by a learned potential and then loosely by DFT, which in a few left the potential's cell as it was.", "In our tests the cohesive energies of 22 transition metals missed by 0.4 eV per atom on average, and a compound carries its elements' errors in proportion.", "The states at the Fermi level are averaged over about 0.1 eV.", "A label such as Rh1 counts that element's sites, in the structure's order.", "The formation energy is relative to fcc Rh, diamond Si and black As (not its usual form).", "Our list of phases has no other structure of this formula, so none was compared."], "structure": {"cell": {"a": 5.501, "b": 3.333, "c": 6.219, "beta": 90.12}, "sites": [["Rh", "1a", 0, 0, 0], ["Rh", "1a", 0.4958, 0, 0.9009], ["Rh", "1b", 0.5001, 0.5, 0.4899], ["Rh", "1b", 1.002, 0.5, 0.3968], ["Si", "1a", 0.1943, 0, 0.6205], ["Si", "1a", 0.6804, 0, 0.2623], ["Si", "1b", 0.3186, 0.5, 0.1284], ["As", "1b", 0.821, 0.5, 0.7649]], "relaxed_in": "r²SCAN", "before_relaxation": {"source": "a calculated one from the Open Quantum Materials Database", "space_group": "Pm", "cell": {"a": 5.548, "b": 3.35, "c": 6.274, "beta": 90.08}, "sites": [["Rh", "1a", 0, 0, 0], ["Rh", "1a", 0.4954, 0, 0.8998], ["Rh", "1b", 0.496, 0.5, 0.4895], ["Rh", "1b", 0.9978, 0.5, 0.3953], ["Si", "1a", 0.1926, 0, 0.6204], ["Si", "1a", 0.6795, 0, 0.2614], ["Si", "1b", 0.3158, 0.5, 0.1282], ["As", "1b", 0.8174, 0.5, 0.7638]]}}, "values": {"formation_energy_eV_per_atom": -0.776, "energy_above_hull_meV_per_atom": 22, "cohesive_energy_eV_per_atom": 5.61, "band_gap_eV": 0.0, "states_at_fermi_level_per_eV_per_atom": 0.19, "unenhanced_sommerfeld_coefficient_mJ_per_K2_per_mol_of_atoms": 0.44, "density_g_per_cm3": 8.31, "volume_Å3_per_atom": 14.26, "magnetic_order": "none", "dimensions_of_bonding": 3, "is_polar": true, "nearest_neighbours_Å": {"Rh–Si": 2.4, "Rh–As": 2.42}, "neighbours": {"Rh1": "4 Si (1 at 2.40, 2 at 2.55 and 1 at 2.59 Å), 2 As at 2.42 Å and 4 Rh (1 at 2.80, 1 at 2.84 and 2 at 2.98 Å)", "Rh2": "4 Si (3 at 2.40 and 1 at 2.46 Å), 2 As at 2.59 Å and 4 Rh (1 at 2.80, 1 at 2.84 and 2 at 3.05 Å)", "Rh3 and Rh4": "5 Si at 2.40 to 2.57 Å, 1 As at 2.46 to 2.50 Å and 4 Rh at 2.80 to 3.05 Å", "Si1": "6 Rh at 2.40 to 2.59 Å and 2 As at 2.79 Å", "Si2 and Si3": "6 Rh at 2.40 to 2.57 Å and 2 Si at 2.73 Å", "As": "6 Rh at 2.42 to 2.59 Å and 2 Si at 2.79 Å"}, "lowest_mixture_of_other_formulas": [{"formula": "RhSi", "space_group": "Pnma", "share_of_atoms": 0.5, "formation_energy_eV_per_atom": -0.846, "structure_is_from": "the Materials Project"}, {"formula": "Rh3Si2", "space_group": "P-3m1", "share_of_atoms": 0.312, "formation_energy_eV_per_atom": -0.858, "structure_is_from": "the Materials Project"}, {"formula": "RhAs2", "space_group": "P2_1/c", "share_of_atoms": 0.188, "formation_energy_eV_per_atom": -0.568, "structure_is_from": "the Materials Project"}], "energy_above_that_mixture_meV_per_atom": 22}, "notes_on_the_results": {"notes": ["The relaxed crystal is itself among the listed phases, one from OQMD.", "No lower state came from starting with parallel spins."]}, "run_times": {"relaxation_and_ground_state": ["The learned potential PET-MAD, first guess at the structure, which DFT may not use (8 atoms): 17 s on 4 vCPUs (AMD EPYC).", "r²SCAN single point, 5 runs (8 atoms): from 11 s (280 k-points, light settings) to 25 s (280 k-points, spin-polarised, light settings) on 4 vCPUs, summing to 88 s.", "r²SCAN relaxation (8 atoms, 320 k-points, 7 steps): 32 s on 4 vCPUs (Intel Xeon 6975P-C).", "r²SCAN single point with band energies (8 atoms, 400 k-points, bands at 496 k-points): 43 s on 4 vCPUs (Intel Xeon 6975P-C).", "Together these used 12 vCPU-minutes."]}}